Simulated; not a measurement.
{"formula": "Li2Cu2NpS4", "space_group": "C2/m", "property": "band gap", "method": {"name": "HSE06, without phonons or spin–orbit coupling", "program": "dft", "known_error": "We have no test on such magnets, and in our tests on four magnetic dioxides of actinides HSE06 missed the measured gap by 0.3 eV on average."}, "notes": ["Whether the gap is direct is judged in the zone of the magnetic cell, which is twice as large as the crystal's primitive cell and folds its bands.", "Spin–orbit coupling, which is left out, splits a partly filled f shell, and may change this gap markedly.", "The remaining notes are on the crystal's structure and ground state.", "A partly filled 5f shell has several states in r²SCAN, and a calculation can end in one that is up to 0.1 eV per atom above the lowest, with another gap and another ranking of the magnetic orders.", "The ground state's moments on neptunium are the spins alone, without the orbital moments that spin–orbit coupling brings. The real moments on neptunium, and their order, may be quite different, or they may vanish.", "r²SCAN puts the filled 5f levels of neptunium too high and the empty ones too low, so the real gap may be much wider than r²SCAN's.", "r²SCAN can choose the wrong magnetic order, or give one to a crystal that really has none."], "values": {"band_gap_eV": 1.7, "gap_type": "indirect", "least_direct_gap_eV": 1.83, "band_gap_with_spin_orbit_eV": null}, "structure": {"cell": {"a": 13.848, "b": 3.778, "c": 7.495, "beta": 121.1}, "sites": [["Li", "4i", 0.1436, 0, 0.7265], ["Cu", "4i", 0.3235, 0, 0.6166], ["Np", "2a", 0, 0, 0], ["S", "4i", 0.2261, 0, 0.2509], ["S", "4i", 0.4856, 0, 0.2454]], "relaxed_in": "r²SCAN", "starting_structure": "a calculated one from the Alexandria database"}, "ground_state": {"method": "r²SCAN", "program": "dft", "energy_above_hull_meV_per_atom": 6, "band_gap_eV": 0.77, "band_gap_with_spin_orbit_eV": 0.77, "magnetic_order": "antiferromagnetic"}, "notes_on_the_results": {"notes": ["HSE06 with spin–orbit coupling isn't set up here for magnets. The change that the coupling makes in r²SCAN would leave a gap of 1.70 eV, but what it does to this partly filled shell there needn't hold in HSE06."]}, "run_times": {"this_property": ["HSE06 single point with band energies, 2 runs (18 atoms, 3×3×3 k-mesh, bands at 8 k-points, spin-polarised): 8.8 to 13 min each on 16 vCPUs.", "PBEsol+U single point, 2 runs (18 atoms, 8 k-points, spin-polarised): 17 to 24 s each on 4 vCPUs.", "PBEsol+U search for the lowest filling of the orbitals (18 atoms, 8 k-points, spin-polarised, light settings): 88 s on 4 vCPUs (Intel Xeon).", "Together these used 6.0 vCPU-hours."]}}